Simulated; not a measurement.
{"formula": "LaNi3In6", "space_group": "Pmmn", "property": "surface energy and work function", "of": {"face": "(0 0 1)", "terminations": ["La, with 2 In at 1.16 Å beneath it as cut", "In, with 2 In at 1.10 Å beneath it as cut"]}, "method": {"name": "r²SCAN on a slab", "program": "dft", "known_error": "In our r²SCAN tests, work functions were 0.2 eV too low on average and up to 0.7 (37 faces of 16 crystals), and five elements' mean surface energies within 21% of measurement; compounds' are untested."}, "notes": ["The slab has no spin, so any moment that Ni would take up at the face is left out.", "The surface stress is rough: in our test on one face of a metal, it went from 0.8 to 1.9 N/m with the mesh and the thickness.", "The cut breaks 21.1 La–In (3.33 to 3.88 Å), 18.1 In–In (3.21 to 3.34 Å) and 3.0 Ni–In (2.59 Å) bonds per nm², for the two new faces together.", "The slab's two sides differ, so its energy and stress are their means, and any pair of numbers is in the order of the terminations.", "The slab is bare and stoichiometric. A learned potential (PET-OMat) chose its cut and starting positions, from which r²SCAN relaxed it, with its middle held. A reconstruction may have been missed, and no other thickness was tried."], "values": {"mean_surface_energy_J_per_m2": 1.02, "work_function_eV": [2.75, 4.41], "mean_tensile_surface_stress_averaged_over_directions_N_per_m": 1.0, "outer_atoms_move_out_from_slab_middle_A": [{"La": -0.28}, {"In": -0.15}]}, "structure": {"origin_choice": 2, "cell": {"a": 4.383, "b": 7.573, "c": 12.131}, "sites": [["La", "2a", 0.25, 0.25, 0.1784], ["Ni", "2b", 0.25, 0.75, 0.0362], ["Ni", "4e", 0.25, 0.5758, 0.4341], ["In", "2a", 0.25, 0.25, 0.489], ["In", "2b", 0.25, 0.75, 0.25], ["In", "4e", 0.25, 0.0521, 0.9173], ["In", "4e", 0.25, 0.5439, 0.6592]], "relaxed_in": "r²SCAN", "starting_structure": "a calculated one from the Materials Project", "slab": {"atoms": 20, "thickness_A": 12.1, "surface_cell": {"a": 4.38, "b": 7.57, "gamma": 90.0}}}, "ground_state": {"method": "r²SCAN", "program": "dft", "energy_above_hull_meV_per_atom": 13, "magnetic_order": "none"}, "notes_on_the_results": {"notes": ["Another cut of this face gives 1.08 J/m², as the mean of its two sides."]}, "run_times": {"this_property": ["The learned potential PET-OMat, first guess at the structure, which DFT may not use (20 atoms): 10 s on 4 vCPUs (Intel Xeon).", "The learned potential PET-OMat, screening and relaxations of candidate slabs, 3 runs (at most 112 atoms): from 97 s (1 face) to 3.1 min (13 faces) on 16 vCPUs (AMD EPYC), summing to 7.6 min.", "r²SCAN relaxation in a fixed cell, 5 runs (cell with vacuum): from 29 s (20 atoms, 45 k-points, 4 steps) to 88 s (40 atoms, 27 k-points, 6 steps) on 16 vCPUs (AMD EPYC), summing to 4.8 min.", "r²SCAN single point, 9 runs: from 36 s (20 atoms, 104 k-points, cell with vacuum) to 92 s (40 atoms, 312 k-points) on 16 vCPUs, summing to 9.4 min.", "Together these used 5.8 vCPU-hours.", "These runs were for 5 cuts of its faces together."]}}